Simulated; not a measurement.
{"formula": "BaAgI3", "space_group": "C2/m", "property": "effective masses", "method": {"name": "r²SCAN+rVV10 without spin–orbit coupling or phonons, as the bare bands' conductivity masses, averaged over each edge's carriers at 300 K", "program": "The DFT code and BoltzTraP2 26.3.1", "known_error": "In our tests against HSE06 with spin–orbit coupling, r²SCAN's mean masses were 8% off for the electrons of 12 semiconductors and 13% off for the holes of nine, which were mostly too light."}, "notes": ["A carrier's mass is the harmonic mean over directions.", "The distance to the next band is the least at one k-point, among the states within 0.1 eV of the edge.", "Spin–orbit coupling on its heavy atoms can change the masses markedly.", "The remaining notes are on the crystal's structure and ground state.", "r²SCAN+rVV10 puts Cu's and Ag's filled d levels too high, so such a compound's gap is typically 1 to 2 eV too narrow, and can close.", "With spin–orbit coupling a gap in r²SCAN+rVV10 is usually too narrow, so it needn't be nearer the real one than the gap without."], "values": {"electron_mass_mₑ": 0.5, "electron_masses_by_direction_mₑ": {"at 23° from c": 0.56, "across that direction": 0.48}, "electron_density_of_states_mass_mₑ": 0.61, "effective_density_of_conduction_states_at_300_K_per_cm3": 1.2e+19, "conduction_bottom_at": "Γ", "distance_to_the_next_conduction_band_eV": 0.0, "hole_mass_mₑ": 0.87, "hole_masses_by_direction_mₑ": {"along b": 0.4, "at 20° from [101]": 1.7, "at 33° from [10−1]": 2.8}, "hole_density_of_states_mass_mₑ": 1.1, "effective_density_of_valence_states_at_300_K_per_cm3": 3.1e+19, "valence_top_at": "Γ", "distance_to_the_next_valence_band_eV": 0.22}, "structure": {"cell": {"a": 14.896, "b": 10.692, "c": 5.038, "beta": 89.18}, "sites": [["Ag", "4g", 0, 0.1924, 0], ["Ba", "4i", 0.2636, 0, 0.2295], ["I", "4i", 0.1048, 0, 0.7356], ["I", "8j", 0.1409, 0.3067, 0.268]], "relaxed_in": "r²SCAN+rVV10", "starting_structure": "a calculated one from the Alexandria database"}, "ground_state": {"method": "r²SCAN+rVV10", "program": "dft", "energy_above_hull_meV_per_atom": 43, "magnetic_order": "none"}, "run_times": {"this_property": ["r²SCAN+rVV10 single point with band energies, 6 runs (10 atoms, 30 k-points): from 9 s (bands at 201 k-points) to 62 s (bands at 212 k-points) on 16 vCPUs, summing to 2.3 min.", "BoltzTraP2, band interpolation and Boltzmann transport (10 atoms, 6 bands, 686 irreducible k-points): 30 s on 4 vCPUs (AMD EPYC).", "Together these used 39 vCPU-minutes."]}}